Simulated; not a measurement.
{"formula": "C16H20Cl2NiO10", "space_group": "P-1", "property": "relaxed structure and formation energy", "method": {"name": "r²SCAN+rVV10", "program": "dft", "known_error": "On molecular and organic crystals with hydrogen in our tests, none with a Hubbard U, it put 14 formation energies 0.1 eV per atom below their measured enthalpies, and made volumes 5% too small, on average. Its competing phases and elements may have used any of our builds. Put on one zero, their energies agreed within 0.13 meV per atom in nine of ten, but about one magnetic run in fifty ended in another state."}, "notes": ["The hull is built from a list of measured and predicted phases of these elements, in the same method. Most of those were relaxed by a learned potential and then loosely by DFT, which in a few left the potential's cell as it was.", "In our tests the cohesive energies of 22 transition metals missed by 0.4 eV per atom on average, and a compound carries its elements' errors in proportion.", "The formation energy leaves out zero-point energy, which matters with so much hydrogen.", "The cohesive energy is relative to free atoms, and not to free molecules.", "An organic compound can lie far above the hull and still keep, since its bonds change only over high barriers.", "The groups are judged by their atoms' distances, and leave out bonds to metals.", "A label such as H1 counts that element's sites, in the structure's order.", "Our list of phases has no other structure of this formula, so none was compared.", "Without a U, the gap in r²SCAN+rVV10 of a compound with moments on an open d shell can be several times too narrow.", "r²SCAN+rVV10 can choose the wrong magnetic order, or give one to a crystal that really has none."], "caution": "Some of these results are doubtful; see the notes after them.", "values": {"formation_energy_eV_per_atom": -0.527, "energy_above_hull_meV_per_atom": 202, "cohesive_energy_eV_per_atom": 4.73, "band_gap_eV": 3.38, "gap_is_direct": false, "least_direct_gap_eV": 3.4, "density_g_per_cm3": 1.75, "volume_Å3_per_atom": 9.73, "magnetic_order": "ferromagnetic", "kind_of_order_is_decided_in_this_method": false, "net_moment_μB_per_formula_unit": 2.0, "covalent_groups_of_non_metals_per_formula_unit": {"C8H6ClO3": 2, "H2O": 4}, "dimensions_of_bonding": 0, "is_polar": false, "nearest_neighbours_Å": {"H–O": 0.98, "H–C": 1.08, "C–O": 1.26, "C–C": 1.38, "C–Cl": 1.73, "Ni–O": 2.03}, "neighbours": {"Ni": "6 O (2 at 2.03, 2 at 2.04 and 2 at 2.07 Å) [NiO₆ octahedron]", "H1, H2, H3, H5, H8 and H10": "1 C at 1.08 to 1.10 Å", "H4 and H6": "1 O at 0.98 to 0.99 Å, facing 1 O at 1.72 to 1.73 Å (O–H···O 158 to 160°)", "H7": "1 O at 0.98 Å, facing 1 O at 2.06 Å (O–H···O 132°)", "H9": "1 O at 0.98 Å, facing 1 O at 1.85 Å (O–H···O 154°)", "C1, C3, C5 and C6": "1 H at 1.08 to 1.09 Å and 2 C at 1.38 to 1.40 Å (C–C–C 120°)", "C2": "2 C at 1.39 Å (121° apart) and 1 Cl at 1.73 Å", "C4": "2 O at 1.26 Å (126° apart) and 1 C at 1.52 Å", "C7": "2 H at 1.09 and 1.10 Å (109° apart), 1 O at 1.42 Å and 1 C at 1.52 Å (O–C–C 109°)", "C8": "1 O at 1.36 Å and 2 C at 1.39 and 1.40 Å", "O1": "1 C at 1.26 Å", "O2": "1 C at 1.26 Å and 1 Ni at 2.04 Å (C–O–Ni 128°)", "O3 and O4": "2 H at 0.98 to 0.99 Å (109 to 110° apart) and 1 Ni at 2.03 to 2.07 Å", "O5": "2 C at 1.36 and 1.42 Å (118° apart)", "Cl": "1 C at 1.73 Å"}, "lowest_mixture_of_other_formulas": [{"formula": "NiCl2·6H2O", "space_group": "C2/m", "share_of_atoms": 0.429, "formation_energy_eV_per_atom": -1.093, "structure_is_from": "the Materials Project"}, {"formula": "C", "share_of_atoms": 0.327}, {"formula": "H2O", "space_group": "R-3", "share_of_atoms": 0.245, "formation_energy_eV_per_atom": -1.067, "structure_is_from": "the Materials Project"}], "energy_above_that_mixture_meV_per_atom": 202}, "structure": {"cell": {"a": 4.825, "b": 5.531, "c": 18.029, "alpha": 95.65, "beta": 91.36, "gamma": 94.93}, "sites": [["Ni", "1a", 0, 0, 0], ["H", "2i", 0.1308, 0.5325, 0.4171], ["H", "2i", 0.1682, 0.1963, 0.6671], ["H", "2i", 0.1568, 0.8205, 0.2287], ["H", "2i", 0.1901, 0.7446, 0.0995], ["H", "2i", 0.1731, 0.5808, 0.7489], ["H", "2i", 0.2428, 0.3876, 0.0471], ["H", "2i", 0.4065, 0.9803, 0.1029], ["H", "2i", 0.4122, 0.4552, 0.8084], ["H", "2i", 0.4437, 0.2719, 0.9861], ["H", "2i", 0.4519, 0.5536, 0.3139], ["C", "2i", 0.032, 0.033, 0.672], ["C", "2i", 0.0386, 0.8324, 0.6194], ["C", "2i", 0.1355, 0.3776, 0.3755], ["C", "2i", 0.123, 0.6721, 0.8654], ["C", "2i", 0.1502, 0.9764, 0.27], ["C", "2i", 0.319, 0.3877, 0.3173], ["C", "2i", 0.3054, 0.618, 0.7996], ["C", "2i", 0.3274, 0.1869, 0.2645], ["O", "2i", 0.0955, 0.4672, 0.1315], ["O", "2i", 0.2047, 0.8513, 0.9116], ["O", "2i", 0.2832, 0.8655, 0.0699], ["O", "2i", 0.2531, 0.3109, 0.9956], ["O", "2i", 0.4996, 0.1781, 0.2058], ["Cl", "2i", 0.2674, 0.8487, 0.5469]], "relaxed_in": "r²SCAN+rVV10", "before_relaxation": {"source": "a measured one from the Crystallography Open Database", "space_group": "P-1", "cell": {"a": 4.894, "b": 5.769, "c": 18.369, "alpha": 97.23, "beta": 90.09, "gamma": 96.8}, "sites": [["Ni", "1a", 0, 0, 0], ["H", "2i", 0.126, 0.5029, 0.4088], ["H", "2i", 0.1495, 0.1659, 0.668], ["H", "2i", 0.1511, 0.8528, 0.2349], ["H", "2i", 0.1689, 0.7886, 0.0999], ["H", "2i", 0.2049, 0.5863, 0.7574], ["H", "2i", 0.2786, 0.3808, 0.0423], ["H", "2i", 0.366, 0.9834, 0.0951], ["H", "2i", 0.4128, 0.4878, 0.8075], ["H", "2i", 0.4294, 0.2646, 0.9869], ["H", "2i", 0.4329, 0.5199, 0.3115], ["C", "2i", 0.0336, 0.0284, 0.6721], ["C", "2i", 0.0382, 0.8318, 0.6203], ["C", "2i", 0.1322, 0.3721, 0.3739], ["C", "2i", 0.1359, 0.6725, 0.8674], ["C", "2i", 0.1464, 0.9833, 0.2699], ["C", "2i", 0.3155, 0.3831, 0.3155], ["C", "2i", 0.3174, 0.6227, 0.8018], ["C", "2i", 0.3187, 0.1871, 0.2638], ["O", "2i", 0.0763, 0.4699, 0.1293], ["O", "2i", 0.2116, 0.8526, 0.9126], ["O", "2i", 0.263, 0.8692, 0.0699], ["O", "2i", 0.2667, 0.2992, 0.9992], ["O", "2i", 0.4883, 0.1778, 0.2039], ["Cl", "2i", 0.2639, 0.8457, 0.5477]]}}, "measured": ["Measured at an unlisted temperature: a = 4.894 Å, b = 5.769 Å, c = 18.369 Å, α = 97.23°, β = 90.09° and γ = 96.80° (Ashurov et al., Acta Crystallographica E, 2012; COD 2237029). The relaxed volume is 6.7% smaller. In the measured cell, the relaxed fractional coordinates put every atom but H within 0.13 Å of its measured place, and every H within 0.29 Å. A measured place of H is often rough, above all where it was found with X-rays, which hardly see H and put it too near the atom that it is bonded to."], "notes_on_the_results": {"notes": ["DFT reaches this structure both by itself and after a learned potential has taken the relaxation's first steps. No distortion of lower symmetry was looked for, except any that an order of spins or orbitals brings, so the crystal may be unstable against one.", "Another state ties with parallel spins, which are shown by convention.", "The lowest orders that were compared lie within 1 meV per magnetic atom of each other, so in this method the crystal would order only below about 10 K, if at all, unless other pairs of spins couple more strongly.", "Its volume ends 7% smaller than in the measured structure from which it began. The calculation leaves out thermal and zero-point expansion.", "The strongest bonds, judged by their lengths, form separate NiH₂₀C₁₆O₁₀Cl₂ groups, and the shortest contact between those is H–O at 1.72 Å. Between atoms other than H it is O–O at 2.66 Å.", "The formation energy is relative to ferromagnetic fcc Ni, H₂ molecules, graphite, O₂ molecules and Cl₂ molecules.", "The magnetic order is undecided, since the lowest states are too close to rank with confidence.", "The band gap is indirect, from the zone-boundary point k = (0.5, 0, −0.5) to the zone-boundary point k = (0.5, −0.5, 0.5). Both edges of the gap belong to the minority spin. The least direct gap within one spin lies at the zone-boundary point k = (0.5, 0, −0.5). Here k is in the reciprocal axes of the conventional cell."]}, "run_times": {"relaxation_and_ground_state": ["The learned potential PET-OMat, first guess at the structure, which DFT may not use (49 atoms): 20 s on 4 vCPUs (Intel Xeon).", "r²SCAN+rVV10 single point, 17 runs: from 6 s (49 atoms, 16 k-points, spin-polarised, light settings) to 41 s (49 atoms, 96 k-points, spin-polarised) on 16 vCPUs (AMD EPYC), summing to 4.1 min.", "r²SCAN+rVV10 relaxation, 6 runs (spin-polarised): from 15 s (49 atoms, 24 k-points, 2 steps) to 63 s (98 atoms, 48 k-points, 2 steps) on 16 vCPUs (AMD EPYC), summing to 3.8 min.", "r²SCAN+rVV10 single point with band energies, 2 runs (49 atoms, 96 k-points, spin-polarised): 33 s (bands at 14 k-points) and 49 s (bands at 68 k-points) on 16 vCPUs (AMD EPYC).", "Together these used 2.5 vCPU-hours."]}}